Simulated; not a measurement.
{"formula": "LiNbO3", "space_group": "R3c", "property": "a dopant's or impurity's charge states, levels and formation energy", "of": {"defect": "Er on Li's site"}, "series": ["Guests on Li's site in LiNbO3 (R3c)", "Er on Li's site in different crystals"], "results": {"r²SCAN": {"method": {"name": "r²SCAN supercell at one k-point, searched from several starting structures in PBEsol, corrected for its size, and set against HSE06's band edges, with the energies of the states that are stable or nearly so from a larger supercell of 190 atoms, with the 4f electrons of Er held in the core, as many as Er³⁺ has", "program": "VASP 6.6.1 for the supercells and the alignment of the band edges, and our DFT code for the host's permittivities, gap in HSE06 and competing phases, with our own scripts for the search, the relaxations and the size correction", "known_error": "As it's run here, against 16 measured levels of s and p elements on a site (12 in Si or Ge), this method was 0.09 eV off on average, or 7% of the gap (34% at worst), where guessing mid-gap is 31% off. That passed our mark. It gave no value for 2 more. The tests of the method as it's run here weren't blind: the calculation, and our rules for which values count, were refined after results on those cases had been seen, though nothing was fitted to them. Any level at which the 4f shell of Er gains or loses an electron is missing, and so is any charge that needs one. Formation energies were checked only for 8 interstitial 3d metals in Si, and were 0.43 eV (16%) from measured ones on average, and mostly too low.", "formation_energies": "They are VASP's, all raised by 0.14 eV, which is our DFT code's difference from it on single points at a charge of +2, each with its own elements. That is because VASP's PAW files here are lighter. At a charge of +1 the shifted energy still lies about 0.11 eV below our DFT code's."}, "values": {"host_band_gap_in_HSE06_eV": 5.03, "stable_charges": [2, 1, 0], "further_charges_may_be_stable": true, "transition_levels": [{"charges": "+2/+1", "rests_on": "the carrier's orbital in the distorted cell without it, which avoids self-interaction", "above_valence_band_eV": 4.41, "below_conduction_band_eV": 0.62, "kind": "electron localised at the defect"}, {"charges": "+1/0", "above_valence_band_eV": null, "below_conduction_band_eV": null}], "formation_energy_with_fermi_level_at_valence_band_top_eV": {"+2": -6.64, "+1": -2.23, "0": null}, "formation_energy_with_fermi_level_in_mid_gap_eV": -1.61, "growth_for_these_energies": {"favours_the_defect": "most", "chemical_potentials_from_elements_at_0_K_eV": {"Er": -4.85, "Li": -1.75}, "in_equilibrium_with": ["solid LiNbO₂ from the Materials Project", "solid ErNbO₄ from the Materials Project"]}, "unpaired_electrons_outside_4f_shells": {"+2": 0, "+1": 1}, "capture_of_a_carrier": {"charge_before": 1, "captures": "hole", "zero_phonon_line_eV": 4.41, "relaxation_energy_eV": 0.67, "mean_phonon_energy_meV": 87, "huang_rhys_factor": 7.7, "classical_barrier_to_nonradiative_capture_eV": 5.22, "emission_peak_if_radiative_eV": 3.74, "emission_width_at_300_K_eV": 0.59}}, "bader_charges": {"method": "Bader's partition of r²SCAN's density in our DFT code, on VASP's structures and spins, in units of e. They are usually much smaller than formal charges.", "by_the_cell's_charge": {"+2": {"guest": 2.19, "atom_that_it_replaces": 0.91, "nearest_neighbours": [{"element": "O", "count": 6, "mean_charge": -1.29, "in_the_perfect_crystal": -1.26}]}}}, "second_code": {"method": "Our DFT code repeated the stable states in r²SCAN as single points on VASP's structures and spins, with its own PAW files and its own energies of the elements. It then searched each for a lower electronic state, with the spin free and the atoms held. The structures, the band edges, any change in a larger supercell and any hydrogen-like estimate are taken from the first calculation, so those aren't checked. For a localised carrier only the closed shell at its structure was repeated, since its energy is taken from that.", "levels_above_valence_band": {"(+2/+1)": {"VASP_eV": 4.41, "dft_eV": 4.52, "difference_as_percent_of_the_gap": 2.2}}, "formation_energy_from_the_elements_in_mid_gap": {"VASP_eV": -4.85, "dft_eV": -4.71, "difference_as_percent": 2.9}, "search_by_charge": {"+2": "It found no state more than 0.05 eV lower."}}}, "HSE06": {"method": {"name": "HSE06 supercell at one k-point, with the atoms relaxed from where r²SCAN left them after a search in PBEsol, and corrected for its size, with r²SCAN's changes of energy in a larger supercell of 190 atoms, with the 4f electrons of Er held in the core, as many as Er³⁺ has", "program": "Our DFT code, after the semilocal runs in VASP 6.6.1, with our own scripts for the search, the relaxations and the size correction", "known_error": "As it's run here, against 18 measured levels of s and p elements on a site (13 in Si or Ge), this method was 0.08 eV off on average, or 9% of the gap (36% at worst), and mostly too high, where guessing mid-gap is 32% off. That passed our mark. The tests of the method as it's run here weren't blind: the calculation, and our rules for which values count, were refined after results on those cases had been seen, though nothing was fitted to them. Any level at which the 4f shell of Er gains or loses an electron is missing, and so is any charge that needs one."}, "values": {"host_band_gap_eV": 5.13, "stable_charges": [2, 1, 0], "further_charges_may_be_stable": true, "transition_levels": [{"charges": "+2/+1", "above_valence_band_eV": 4.5, "below_conduction_band_eV": 0.63}, {"charges": "+1/0", "above_valence_band_eV": null, "below_conduction_band_eV": null}]}}, "DD-RSH-CAM": {"method": {"name": "DD-RSH-CAM supercell at one k-point, with the atoms relaxed from where r²SCAN left them after a search in PBEsol, and corrected for its size, with r²SCAN's changes of energy in a larger supercell of 190 atoms, with the 4f electrons of Er held in the core, as many as Er³⁺ has", "program": "Our DFT code, after the semilocal runs in VASP 6.6.1, with our own scripts for the search, the relaxations and the size correction", "known_error": "As it's run here, against 16 measured levels of s and p elements on a site (13 in Si or Ge), this method was 0.10 eV off on average, or 10% of the gap (42% at worst), and mostly too high, where guessing mid-gap is 31% off. That passed our mark. It gave no value for 2 more. The tests of the method as it's run here weren't blind: the calculation, and our rules for which values count, were refined after results on those cases had been seen, though nothing was fitted to them. Any level at which the 4f shell of Er gains or loses an electron is missing, and so is any charge that needs one."}, "values": {"host_band_gap_eV": 6.19, "stable_charges": [2, 1, 0], "further_charges_may_be_stable": true, "transition_levels": [{"charges": "+2/+1", "above_valence_band_eV": 5.12, "below_conduction_band_eV": 1.07}, {"charges": "+1/0", "above_valence_band_eV": null, "below_conduction_band_eV": null}], "capture_of_a_carrier": {"charge_before": 1, "captures": "hole", "zero_phonon_line_eV": 5.12, "relaxation_energy_eV": 0.8, "mean_phonon_energy_meV": 95, "huang_rhys_factor": 8.4, "classical_barrier_to_nonradiative_capture_eV": 5.88, "emission_peak_if_radiative_eV": 4.33, "emission_width_at_300_K_eV": 0.66}}}}, "formation_energy_from_the_elements_in_mid_gap": {"about": "The guest comes from its element at 0 K, and any atom that it replaces returns to its own, so no compound limits their chemical potentials. The Fermi level is in the middle of HSE06's gap, and each method has its own lowest charge there. The elements have r²SCAN's structures and magnetic orders in each method, but for weak moments and moves worth under 0.05 eV, and any change that r²SCAN found in a larger supercell is added in each. Unless it's noted otherwise, the r²SCAN and rev-vdW-DF2 values are VASP's, shifted by our DFT code's difference from it on single points in r²SCAN. The HSE06 value comes from the same code and supercells as its levels, with no dispersion forces. The rev-vdW-DF2 value comes from single points in VASP on r²SCAN's structures and spins, at each charge within 0.5 eV of the lowest in r²SCAN. HSE06's and rev-vdW-DF2's formation energies haven't been checked against measurements. The 4f electrons of Er are held in the core, in the metal too, which may move all these values alike by some tenths of an eV.", "r²SCAN": {"program": "VASP, shifted towards our DFT code", "charge": 2, "energy_eV": -4.71}, "HSE06": {"program": "our DFT code", "charge": 2, "energy_eV": -4.65, "by_charge_with_fermi_level_at_valence_band_top_eV": {"+2": -9.78, "+1": -5.28}}, "rev-vdW-DF2": {"program": "VASP, shifted towards our DFT code", "charge": 2, "energy_eV": -4.25}, "agreement": {"on_the_sign": "they agree", "spread_eV": 0.46, "spread_as_percent_of_the_mean_size": 10}}, "explaining_quantities": {"about": "These are for the first supercell, and the charges that came out stable, except those whose energy is only an estimate. Each functional relaxes from the last one's structure, and stops once it's predicted to gain under 8 meV more (16 in r²SCAN, after its first step), so distances may be a few hundredths of an Å off its own minimum, or still the last one's. One k-point can split bonds that should be equal, by as much as 6% for a soft centre in a narrow gap, and so a splitting of that size doesn't show a real distortion. A guest's move off its site may be false too. Orbitals are Kohn–Sham ones at the supercell's one k-point, which misses the band edges, and count from that functional's own valence-band top with no correction for the cell's charge, so they aren't transition levels. The nearest atoms needn't all be bonded.", "host_band_edges_on_r²SCAN's_structure_with_the_mean_potentials_aligned": {"r²SCAN": {"valence_band_top_eV": 0.0, "conduction_band_bottom_eV": 3.94}, "HSE06": {"valence_band_top_eV": -0.71, "conduction_band_bottom_eV": 4.32}}, "host_static_permittivity_in_r²SCAN_principal_values": [24.3, 39.6, 39.6], "r²SCAN": {"moments_and_shares": "within VASP's atomic spheres", "nearest_atoms_of_the_replaced_atom_Å": {"O": [2.03, 2.03, 2.03, 2.23, 2.23, 2.23]}, "by_charge": {"+2": {"nearest_atoms_Å": {"O": [2.14, 2.14, 2.14, 2.32, 2.32, 2.33]}, "guest_off_its_site_Å": 0.27, "largest_move_of_a_host_atom_Å": 0.2, "the_cell's_moment_μB": 0, "highest_filled_orbital": {"eV": -0.08, "percent_on_the_guest": 1}, "lowest_empty_orbital": {"eV": 3.81, "percent_on_the_guest": 0}}, "+1": {"nearest_atoms_Å": {"O": [2.11, 2.13, 2.13, 2.32, 2.33, 2.34]}, "guest_off_its_site_Å": 0.29, "largest_move_of_a_host_atom_Å": 0.22, "percent_of_the_trapped_carrier_on_the_guest": 1}}}, "HSE06": {"moments_and_shares": "Hirshfeld's and Voronoi's, in our DFT code", "nearest_atoms_of_the_replaced_atom_Å": {"O": [2.06, 2.06, 2.06, 2.24, 2.25, 2.25]}, "by_charge": {"+2": {"nearest_atoms_Å": {"O": [2.16, 2.16, 2.16, 2.34, 2.35, 2.35]}, "guest_off_its_site_Å": 0.28, "largest_move_of_a_host_atom_Å": 0.18, "the_cell's_moment_μB": 0, "highest_filled_orbital": {"eV": -0.07, "percent_on_the_guest": 0}, "lowest_empty_orbital": {"eV": 5.11, "percent_on_the_guest": 0}}, "+1": {"nearest_atoms_Å": {"O": [2.14, 2.16, 2.17, 2.32, 2.33, 2.35]}, "guest_off_its_site_Å": 0.24, "largest_move_of_a_host_atom_Å": 0.18, "the_cell's_moment_μB": 1, "moment_on_the_guest_μB": 0.0, "highest_filled_orbital": {"eV": 4.24, "percent_on_the_guest": 0}, "lowest_empty_orbital": {"eV": 5.06, "percent_on_the_guest": 0}}}}, "DD-RSH-CAM": {"moments_and_shares": "Hirshfeld's and Voronoi's, in our DFT code", "nearest_atoms_of_the_replaced_atom_Å": {"O": [2.08, 2.08, 2.08, 2.25, 2.26, 2.26]}, "by_charge": {"+2": {"nearest_atoms_Å": {"O": [2.18, 2.18, 2.18, 2.34, 2.35, 2.35]}, "guest_off_its_site_Å": 0.27, "largest_move_of_a_host_atom_Å": 0.18, "the_cell's_moment_μB": 0, "highest_filled_orbital": {"eV": -0.07, "percent_on_the_guest": 0}, "lowest_empty_orbital": {"eV": 6.17, "percent_on_the_guest": 0}}, "+1": {"nearest_atoms_Å": {"O": [2.16, 2.16, 2.18, 2.3, 2.31, 2.35]}, "guest_off_its_site_Å": 0.24, "largest_move_of_a_host_atom_Å": 0.2, "the_cell's_moment_μB": 1, "moment_on_the_guest_μB": 0.0, "highest_filled_orbital": {"eV": 4.07, "percent_on_the_guest": 0}, "lowest_empty_orbital": {"eV": 6.2, "percent_on_the_guest": 0}}}}}, "structure": {"host": {"relaxed_in": "r²SCAN", "relaxed_by": "our DFT code", "cell": {"a": 5.138, "c": 13.884}, "sites": [["Li", "6a", 0, 0, 0], ["Nb", "6a", 0, 0, 0.2181], ["O", "18b", 0.0448, 0.3435, 0.2812]], "starting_structure": "a measured one from the Crystallography Open Database"}, "defect_in_r²SCAN": {"supercell_vectors_Å": [[-5.138, -8.899, 0.0], [-10.275, 0.0, 0.0], [-5.138, -2.966, -9.256]], "the_16_nearest_atoms_from_the_guest_by_charge_Å": {"+2": [["O", 2.07, 0.07, -0.52], ["O", -1.1, 1.76, -0.52], ["O", -0.99, -1.83, -0.52], ["O", 0.93, 1.24, 1.73], ["O", 0.61, -1.43, 1.73], ["O", -1.55, 0.18, 1.73], ["O", 0.66, 1.5, -2.68], ["O", 0.96, -1.33, -2.68], ["O", -1.64, -0.18, -2.69], ["O", 1.57, -2.8, -0.44], ["O", 1.63, 2.77, -0.44], ["Nb", -0.05, -3.1, 0.97], ["Nb", -2.66, 1.59, 0.97], ["Nb", 2.71, 1.52, 0.96], ["O", -3.23, 0.04, -0.45], ["Nb", 0.0, 0.0, 3.27]], "+1": [["O", -0.92, -1.84, -0.47], ["O", -1.07, 1.77, -0.51], ["O", 2.07, 0.09, -0.51], ["O", -1.53, 0.19, 1.74], ["O", 0.64, -1.4, 1.75], ["O", 0.94, 1.26, 1.73], ["O", -1.56, -0.14, -2.64], ["O", 1.0, -1.32, -2.69], ["O", 0.7, 1.54, -2.68], ["Nb", -0.04, -3.06, 0.97], ["Nb", -2.64, 1.61, 0.98], ["O", 1.61, -2.78, -0.43], ["O", -3.22, 0.09, -0.43], ["Nb", 2.72, 1.54, 0.97], ["Nb", 0.02, 0.03, 3.27], ["O", 1.65, 2.8, -0.42]]}}}, "notes": {"on all the methods": ["Charges from +2 to 0 were calculated, in a supercell of 80 atoms whose images lie 10.3 Å apart. There, at one mean-value k-point, away from Γ, VASP relaxed 28 defect structures with PBEsol, and then, with r²SCAN, the best at each charge that the defect held. A relaxation stops, often at its first step in the second functional, once it is predicted to gain under 4 meV more in the first or 8 meV in the second (16 after its first step), and that gain is counted. One that runs out of steps may have up to 50 meV left. The size correction (after Kumagai and Oba) uses a static permittivity of 24 to 40 by axis. Of the structures in PBEsol, 16 began from random distortions, at charges of +2 and +1, and two of these came to no usable end. Where PBEsol left other forms near the best there, the lowest few were relaxed in r²SCAN too. That stage found no clearly lower state that is counted.", "The 4f electrons of Er are held in the core, so any band edge, level or trapping that they would bring is left out.", "Only the nearest neighbours are listed, so longer bonds may be left out.", "Every value leaves out spin–orbit coupling, which in r²SCAN narrows the host's gap by 0.04 eV (1%).", "The host was relaxed with its symmetry kept. On a coarser k-mesh that both codes took, VASP's gap with the supercell's PAW files differs from our DFT code's in HSE06 by −0.108 eV (−2.2%), and in DD-RSH-CAM by −0.125 eV (−2.1%). The conduction-band bottom is set by our DFT code's gap, so depths below it from VASP's cells would change by as much against VASP's own.", "DD-RSH-CAM's share of exact exchange comes from the electronic permittivity in r²SCAN, and wasn't made self-consistent. Fitted to the screening in the random-phase approximation on r²SCAN's bands, its inverse range is 1.40 Å⁻¹.", "The search can still miss a lower structure. In 91 settled defects of a random sample, twelve further random starting structures at each charge that they held lowered the least energy at some Fermi level by over 0.1 eV in 11, in r²SCAN's first supercell. The median of those falls was 0.4 eV (17% of the gap), and the largest 1.9 eV. Counting unstable charges too, 27 of 424 states fell by over 0.1 eV. This record's values include no such further random structures.", "To scale any error here, 0.1 eV is 2% of this crystal's gap in HSE06. The tests and other runs of ours that the methods' notes cite mostly used earlier builds of the programs."], "on r²SCAN": ["Aligned by the mean electrostatic potential, HSE06's valence-band top lies 0.71 eV below r²SCAN's, and its conduction-band bottom 0.38 eV above r²SCAN's, whose gap is 3.94 eV with the supercell's settings. Unless it is said below, a deep level stays put while those edges move, so its depth changes by that edge's shift.", "With r²SCAN, VASP also relaxed the states that are stable or nearly so in a larger supercell, of 190 atoms whose images lie 13.7 Å apart, and corrected them likewise. That changed their energies by +0.11 eV at +2, +0.13 eV at +1 and +0.02 eV at +1 with the electron trapped. The results include those changes, while the structures and the relaxation that follows a capture are the first cell's. Any other charge takes the change of the nearest one that was repeated without a trapped carrier. Counting from the valence-band top, the first cell alone gave (+2/+1) at 4.49 eV; (+1/0) not settled. A still larger cell might move the formation energy by up to as much again, either way.", "At the level (+2/+1) the electron is localised on a single Nb (one with 6 O neighbours). Its energy is taken from the orbital that it fills, in the distorted cell with that orbital empty, since r²SCAN would spread it out, and moves with the conduction-band bottom from r²SCAN to HSE06. The level (+1/0) isn't given: a further electron may well be held like the one before it, but this method can't show how deeply. It isn't known whether the defect can turn negative.", "At a charge of +2, it has 6 O at 2.14 to 2.33 Å, where Li had 6 O at 2.05 to 2.24 Å, and lies 0.3 Å off the site. At a charge of +1 the defect has the localised electron. 56% of its orbital is on one Nb, with 21% in all on three more Nb nearby. The first Nb's 6 bonds to O, of 1.89 to 2.15 Å, change by between −0.02 and +0.10 Å.", "At a charge of +1 the defect can capture a hole from the valence-band top, which frees 4.41 eV. The atoms then move, by 1.4 amu^½ Å in mass-weighted distance, and give 0.67 eV to phonons, so the emission peaks at 3.74 eV. Of that relaxation, 0.32 eV is the correction for the cell's size, mostly for the ions' polarisation beyond it. The motion and its forces are only those within the cell. By the forces that set off that motion, the phonons' mean energy is 87 meV, and so the Huang–Rhys factor is 7.7. That makes the band 0.57 eV wide at half its height in the cold, and 0.59 eV at 300 K. The two states' parabolas cross 5.2 eV up, which is the classical barrier to capture without light. Any error in HSE06's gap passes into these energies. Stiff modes rule the phonons' mean energy, so the Huang–Rhys factor is a lower bound. This isn't the light of a transition within Er's own d or f shells, which wasn't calculated. The hole is taken from its band's edge, though by this method it first traps itself in this crystal, by 0.74 eV, which would lower the zero-phonon line by as much. In our tests of an earlier version of this method in GaN, emission peaks were 0.15 to 0.9 eV too low, or 4 to 26% of its gap.", "By this method an electron also traps itself in the perfect crystal, by 0.37 eV, so no more than the rest of its depth binds it to the defect.", "These numbers aren't settled, and are only for information. With the Fermi level at the valence-band top, the formation energy came out at 2.79 eV or less at a charge of 0. A bound isn't a run's energy, but that of the next charge with a weakly bound carrier added.", "O₂ is taken as no richer than at 1000 K and 1 bar, and all else is at 0 K. With the Fermi level less than 3.32 eV above the valence-band top its energy is below zero, so it would form until it had pushed the Fermi level back.", "In such a compound of Nb, HSE06's gap may be too wide as well as too narrow, and the levels' depths err with it. The edges' error also passes into the formation energies of charged states, and of those with a shallow or localised carrier.", "The chemical potentials rest on energies at 0 K in r²SCAN, by our DFT code, of the elements, the host and any competing phases, each relaxed within its symmetry and searched for lower magnetic states in small cells. Those phases were picked from lists of known and predicted crystals by earlier calculations and learned potentials' estimates, so one may have been missed. Unmeasured cells that seem to be only the host with a little of the guest weren't counted.", "The formation energy depends only on the difference between the two chemical potentials, and other pairs may give the same.", "In our DFT code's runs too the 4f electrons of Er were held in the core, which can put a potential that is counted from the metal some tenths of an eV off."], "on HSE06": ["Our DFT code then relaxed the perfect cell and three of the defect's structures in HSE06, on the same lattice. The perfect cell's atoms moved by up to 0.06 Å, which gained 0.96 eV, and the defect's structures were given the same moves beforehand. The valence-band top and the gap of 5.13 eV are HSE06's by our DFT code for the crystal's own cell, whose atoms were relaxed likewise, but on a k-mesh and with its symmetry kept. That widened the gap by 0.10 eV.", "At each structure's end our DFT code searched for a lower electronic state, with the net spin free. The atoms were held in that search, so it can miss a state that is lower only once they have moved. For the states that count it found none more than 0.03 eV lower.", "With r²SCAN, VASP also relaxed the states that are stable or nearly so in a larger supercell, of 190 atoms whose images lie 13.7 Å apart, and corrected them likewise. That changed their energies by +0.11 eV at +2 and +0.02 eV at +1. HSE06 wasn't run in that cell, and its energies at those charges are given the same changes. Any other charge takes the change of the nearest one that was repeated without a trapped carrier. Where its own electron is spread and not trapped, that state takes the change of the one without it.", "As the Fermi level rises through the gap, the defect's charge goes from +2 to +1, then 0. (+2/+1) lies 4.50 eV above the valence-band top and 0.63 eV below the conduction-band bottom. (+1/0) isn't settled: at a charge of 0, a further electron may well be held like the one before it, but this method can't show by how much. It isn't known whether the defect can turn negative.", "Counting from the valence-band top, the study from r²SCAN's energies, in HSE06's gap of 5.03 eV on r²SCAN's structure, has (+2/+1) at 4.41 eV; (+1/0) not settled. That study's energy at a charge of +1 isn't plain r²SCAN's, whose self-interaction tends to spread a carrier. The trapped electron's energy is taken from its orbital, as calculated in the same structure without that carrier.", "At a charge of +2, it has 6 O at 2.16 to 2.35 Å, where Li had 6 O at 2.09 to 2.26 Å, and lies 0.3 Å off the site. At a charge of +1, with one unpaired electron and 65% of the atoms' spin on four Nb, it has 6 O at 2.14 to 2.35 Å, where Li had 6 O at 2.09 to 2.26 Å.", "The defect's own relaxation in HSE06 gained 0.03 eV at +2 and 0.05 eV at +1. With self-interaction taken out, the study in r²SCAN traps an electron 0.62 eV from the conduction-band bottom, at a charge of +1. Methods can differ by half an eV or more on such a carrier, even on one structure.", "At a charge of +1 the defect can capture a hole from the valence-band top, which frees 4.50 eV. Of that relaxation, 0.22 eV is the correction for the cell's size, mostly for the ions' polarisation beyond it. The motion and its forces are only those within the cell. By the forces that set off that motion, the phonons' mean energy is 58 meV, and so the Huang–Rhys factor is 8.4. That makes the band 0.40 eV wide at half its height in the cold, and 0.44 eV at 300 K. The two states' parabolas cross 8.2 eV up, which is the classical barrier to capture without light. Any error in HSE06's gap passes into these energies. Stiff modes rule the phonons' mean energy, so the Huang–Rhys factor is a lower bound. This isn't the light of a transition within Er's own d or f shells, which wasn't calculated. This hybrid's light, as it's calculated here, wasn't checked against measurement.", "In such a compound of Nb, HSE06's gap may be too wide as well as too narrow, and the levels' depths err with it."], "on DD-RSH-CAM": ["Our DFT code then relaxed the perfect cell and three of the defect's structures in DD-RSH-CAM, on the same lattice. The perfect cell's atoms moved by up to 0.08 Å, which gained 1.75 eV, and the defect's structures were given the same moves beforehand. The valence-band top and the gap of 6.19 eV are DD-RSH-CAM's by our DFT code for the crystal's own cell, whose atoms were relaxed likewise, but on a k-mesh and with its symmetry kept. That widened the gap by 0.16 eV. DD-RSH-CAM's share of exact exchange falls from 100% at short range to 20% at long range, which is the inverse of the crystal's electronic permittivity, and is half way between at 0.3 Å. Where a band edge is made of d levels whose shell isn't full, DD-RSH-CAM's gap can be far too wide: by 1 to 3 eV in the monoxides from MnO to NiO (Liu et al., 2020, J. Phys.: Condens. Matter 32, 015502). In our tests it is 0.7 eV too wide in TiO₂, whose shell is empty, and in LiCoO₂, whose cobalt has no moment, it is 6.5 eV where HSE06 gives 4.2.", "At each structure's end our DFT code searched for a lower electronic state, with the net spin free. The atoms were held in that search, so it can miss a state that is lower only once they have moved. For the states that count it found none more than 0.03 eV lower.", "With r²SCAN, VASP also relaxed the states that are stable or nearly so in a larger supercell, of 190 atoms whose images lie 13.7 Å apart, and corrected them likewise. That changed their energies by +0.11 eV at +2 and +0.02 eV at +1. DD-RSH-CAM wasn't run in that cell, and its energies at those charges are given the same changes. Any other charge takes the change of the nearest one that was repeated without a trapped carrier. Where its own electron is spread and not trapped, that state takes the change of the one without it.", "As the Fermi level rises through the gap, the defect's charge goes from +2 to +1, then 0. (+2/+1) lies 5.12 eV above the valence-band top and 1.07 eV below the conduction-band bottom. (+1/0) isn't settled: at a charge of 0, a further electron may well be held like the one before it, but this method can't show by how much. It isn't known whether the defect can turn negative.", "Counting from the valence-band top, the study from r²SCAN's energies, in HSE06's gap of 5.0 eV, has (+2/+1) at 4.41 eV; (+1/0) not settled. That puts (+2/+1) 0.62 eV below HSE06's conduction-band bottom. That study's energy at a charge of +1 isn't plain r²SCAN's, whose self-interaction tends to spread a carrier. The trapped electron's energy is taken from its orbital, as calculated in the same structure without that carrier.", "At a charge of +2, it has 6 O at 2.18 to 2.35 Å, where Li had 6 O at 2.10 to 2.27 Å, and lies 0.3 Å off the site. At a charge of +1, with one unpaired electron and 66% of the atoms' spin on one Nb, it has 6 O at 2.16 to 2.35 Å, where Li had 6 O at 2.10 to 2.27 Å.", "The defect's own relaxation in DD-RSH-CAM gained 0.06 eV at +2 and 0.20 eV at +1. With self-interaction taken out, the study in r²SCAN traps an electron 0.62 eV from the conduction-band bottom, at a charge of +1. Methods can differ by half an eV or more on such a carrier, even on one structure.", "At a charge of +1 the defect can capture a hole from the valence-band top, which frees 5.12 eV. The atoms then move, by 1.8 amu^½ Å in mass-weighted distance, and give 0.80 eV to phonons, so the emission peaks at 4.33 eV. Of that relaxation, 0.17 eV is the correction for the cell's size, mostly for the ions' polarisation beyond it. The motion and its forces are only those within the cell. By the forces that set off that motion, the phonons' mean energy is 95 meV, and so the Huang–Rhys factor is 8.4. That makes the band 0.65 eV wide at half its height in the cold, and 0.66 eV at 300 K. The two states' parabolas cross 5.9 eV up, which is the classical barrier to capture without light. Any error in DD-RSH-CAM's gap passes into these energies. Stiff modes rule the phonons' mean energy, so the Huang–Rhys factor is a lower bound. This isn't the light of a transition within Er's own d or f shells, which wasn't calculated. This hybrid's light, as it's calculated here, wasn't checked against measurement."]}, "run_times": ["HSE06 single point, with a search for lower states, in our DFT code, 2 runs (80 atoms): 171 to 359 s each on 8 vCPUs (AMD EPYC).", "HSE06 relaxation, with a search for lower states, in our DFT code, 4 runs (80 atoms): 281 to 1,873 s each on 8 vCPUs (AMD EPYC, Intel Xeon).", "HSE06 band edges of the host in our DFT code (10 atoms): 14 s on 16 vCPUs (AMD EPYC).", "HSE06 relaxation of the host's own cell in our DFT code (10 atoms): 31 s on 8 vCPUs (AMD EPYC).", "HSE06 band edges of the host in our DFT code (10 atoms): 104 s on 8 vCPUs (Intel Xeon).", "DD-RSH-CAM single point, with a search for lower states, in our DFT code, 2 runs (80 atoms): 384 to 517 s each on 8 vCPUs (AMD EPYC, Intel Xeon).", "DD-RSH-CAM relaxation, with a search for lower states, in our DFT code, 4 runs (80 atoms): 386 to 6,067 s each on 8 vCPUs (AMD EPYC, Intel Xeon).", "DD-RSH-CAM band edges of the host in our DFT code (10 atoms): 30 s on 16 vCPUs (AMD EPYC).", "DD-RSH-CAM relaxation of the host's own cell in our DFT code (10 atoms): 57 s on 8 vCPUs (AMD EPYC).", "DD-RSH-CAM band edges of the host in our DFT code (10 atoms): 84 s on 8 vCPUs (Intel Xeon).", "HSE06 single point of a reference in our DFT code, 2 runs (1 to 2 atoms): 10 to 30 s each on 8 vCPUs (AMD EPYC).", "r²SCAN single point, with a search for lower states, in our DFT code, 3 runs (80 atoms): 29 to 142 s each on 8 vCPUs (AMD EPYC, Intel Xeon).", "r²SCAN single point of a reference in our DFT code, 2 runs (1 to 2 atoms): 3 to 5 s each on 8 vCPUs (AMD EPYC)."]}